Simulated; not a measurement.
{"material": "amorphous Ge₄₂Te₃₅Se₂₃", "family": "selector and phase-change alloys", "design": {"base": "Ge", "second": "Te", "second_percent": 35, "third": "Se", "third_percent": 23, "fourth": null, "fourth_percent": 0}, "nominal_atomic_percent": {"Ge": 42.0, "Se": 23.0, "Te": 35.0}, "method": "One cell of this glass, which learned potentials quenched from the melt and DFT then relaxed. One cell's values scatter about the glass's. The melts were cooled under a load, which was chosen to bring six trial glasses near their measured densities. So fast a quench leaves more disorder than a real glass has, and the composition may really crystallise or unmix. The cells were relaxed in r²SCAN+rVV10 at one k-point, without spin, first by VASP and then more tightly by our DFT code, which moved this cell's atoms by up to 0.79 Å. The density, the neighbours, the spectrum and HSE06's levels are our DFT code's, of the cells as it left them. The moduli, the formation energy and any dielectric constant are VASP's, of the cells as VASP had left them. A cell counts as relaxed if no force is over 0.15 eV/Å. A learned potential proposes how the ions follow a strain or a field, and directions in which it slides are pinned. That can leave one cell's modulus a fifth too high. The moduli are Voigt's averages, an upper bound. Neighbours are counted within 0.4 Å of the sum of their covalent radii but not across four-membered rings, and their means are over the atoms. The mean bond length averages each kind of bond's median. The formation energy is from the elements' crystals and molecules, whose runs had their own cutoff and k-meshes, with no correction. The electrons' responses are plain r²SCAN's. The spectrum is our DFT code's, of independent electrons on a 2×2×2 mesh, with the empty bands raised by HSE06's shift. Tauc's line is fitted where α is 100,000 to 400,000 per cm. The index is at 1550 nm, from that spectrum alone. The index leaves out the defects' absorption, below the Tauc gap or under 0.25 eV in r²SCAN. A nearly gapless cell's index can be a fifth from the others'.", "check_against_measurements": {"summary": "Against measurements on chalcogenide films and glasses, this method's mean error, and its root-mean-square error in a change, were: density 3% low and 4% (32 cases, and 1 with no value); Young's modulus 14% low and 20% (32 cases); index 7% high and 11% (18 cases); dielectric constant κ 4% high and 24% (8 cases, and 2 with no value); Tauc gap 22% low and 29% (27 cases). Over amorphous materials of all sorts, they were 1% high and 2% for 50 bond lengths, and 1% high and 13% for 53 coordination numbers. Between like materials the Tauc gap did no better than predicting no change. There were too few cases to judge dielectric constant κ. No formation energy or thermal conductivity was compared. The check didn't have our DFT code's relaxation, spectra and levels, so the errors with those are untested.", "properties": {"density": {"bar": "met", "least_change_taken_as_resolved": "10%"}, "Young's modulus": {"bar": "missed, with an error in a change of 20%, against a bar of 13% and 44% for predicting no change", "least_change_taken_as_resolved": "22%"}, "refractive index": {"bar": "missed, with an error in a change of 11%, against a bar of 3.5% and 22% for predicting no change", "least_change_taken_as_resolved": "13%"}, "mean bond length": {"bar": "missed, with an error in a change of 2.7% among films, against a bar of 2% and 22% for predicting no change", "least_change_taken_as_resolved": "4%"}, "mean coordination number": {"bar": "missed, with an error in a change of 13% (15% among films), against a bar of 10% and 69% for predicting no change", "least_change_taken_as_resolved": "17%"}}, "failed": {"Tauc gap, between like materials": "an error in a change of 29%, against a bar of 9% and 24% for predicting no change"}}, "atoms_in_the_cell": {"Ge": 42, "Se": 23, "Te": 35}, "density_g_per_cm3": 5.07, "youngs_modulus_gpa": null, "mean_coordination": 2.82, "mean_bond_length_angstrom": 2.558, "formation_energy_ev_per_atom": -0.031, "static_dielectric_constant": null, "refractive_index": 3.682, "tauc_gap_ev": 0.689, "bulk_modulus_gpa": null, "shear_modulus_gpa": null, "electronic_dielectric_constant": null, "hse06_gap_between_levels_at_gamma_ev": 0.868, "failures": [], "structure_from_the_learned_potential": {"cubic_cell_side_angstrom": 14.537, "positions_angstrom": {"Ge": [[9.759, 4.949, 9.075], [1.339, 0.015, 12.12], [9.812, 2.009, 1.165], [8.104, 12.881, 10.831], [12.199, 0.512, 3.641], [11.019, 7.238, 6.264], [9.681, 9.652, 3.796], [5.163, 5.84, 5.492], [0.063, 10.095, 10.089], [1.04, 10.397, 3.481], [7.482, 13.911, 13.216], [3.688, 12.998, 5.411], [1.547, 13.19, 8.067], [2.792, 12.939, 1.934], [12.257, 9.247, 12.281], [11.746, 3.955, 7.973], [3.808, 5.0, 0.407], [5.782, 5.875, 9.405], [10.529, 10.582, 5.917], [3.411, 4.301, 6.404], [6.705, 3.4, 2.388], [12.344, 12.381, 10.897], [6.249, 1.453, 5.479], [7.391, 10.964, 0.971], [6.926, 14.033, 7.018], [10.781, 3.722, 2.948], [5.073, 6.785, 12.357], [9.461, 9.83, 0.306], [7.311, 6.982, 1.894], [4.075, 13.131, 14.258], [0.687, 3.836, 12.88], [2.164, 6.756, 9.958], [11.565, 1.766, 6.928], [2.036, 7.131, 4.608], [13.866, 0.891, 9.27], [0.962, 7.754, 13.653], [9.303, 13.181, 7.259], [14.354, 13.567, 3.347], [11.603, 2.661, 11.465], [7.84, 4.29, 11.875], [13.46, 1.228, 0.565], [5.268, 12.014, 9.08]], "Se": [[2.408, 8.64, 6.421], [12.471, 5.364, 6.221], [1.84, 0.648, 9.84], [9.328, 10.869, 7.95], [11.264, 0.028, 1.345], [7.777, 1.296, 2.33], [3.905, 8.187, 10.786], [10.689, 12.885, 5.315], [4.22, 7.06, 3.659], [2.035, 0.112, 3.418], [5.828, 11.862, 6.717], [10.311, 4.972, 11.414], [5.371, 0.482, 13.653], [0.395, 6.593, 11.506], [6.711, 10.841, 10.501], [2.498, 12.511, 12.563], [13.824, 11.041, 12.487], [13.815, 12.21, 8.824], [9.323, 7.497, 0.521], [0.537, 8.111, 3.034], [8.252, 13.132, 0.816], [12.414, 8.886, 9.958], [12.434, 9.197, 6.285]], "Te": [[11.146, 10.832, 2.028], [7.279, 4.625, 4.67], [2.852, 11.143, 9.233], [0.443, 11.748, 1.281], [6.054, 7.468, 7.227], [14.445, 11.782, 5.327], [1.218, 4.739, 5.13], [2.026, 1.631, 14.005], [10.159, 7.115, 3.787], [7.141, 10.146, 3.433], [7.496, 3.664, 8.952], [13.25, 0.051, 12.207], [12.588, 3.524, 13.848], [7.795, 4.712, 0.487], [6.133, 14.488, 9.588], [13.625, 3.686, 9.758], [5.241, 10.775, 14.074], [0.662, 7.809, 8.066], [4.75, 7.493, 0.377], [9.917, 10.426, 12.397], [14.028, 1.117, 6.453], [7.505, 7.067, 11.571], [3.13, 4.446, 9.024], [5.554, 13.99, 3.77], [3.792, 1.757, 6.614], [10.514, 0.326, 8.896], [9.106, 1.505, 13.137], [12.82, 7.552, 14.125], [3.648, 10.923, 3.516], [9.526, 7.419, 8.387], [13.346, 2.85, 2.91], [4.28, 4.285, 12.447], [1.197, 5.334, 0.586], [9.895, 1.836, 4.907], [4.139, 3.148, 2.213]]}}, "structure_relaxed_by_dft": {"cubic_cell_side_angstrom": 14.512, "positions_angstrom": {"Ge": [[9.767, 4.937, 9.021], [1.385, 14.496, 12.044], [9.781, 2.052, 1.192], [7.963, 12.979, 10.739], [12.171, 0.373, 3.544], [11.046, 7.113, 6.114], [9.78, 9.663, 3.854], [5.176, 5.793, 5.733], [14.334, 10.008, 9.604], [1.002, 10.332, 3.174], [7.525, 13.964, 13.198], [3.643, 12.763, 5.377], [1.364, 13.075, 7.931], [3.094, 13.022, 1.978], [12.281, 9.257, 12.177], [11.7, 3.837, 7.905], [3.836, 5.048, 0.566], [5.718, 5.773, 9.731], [10.535, 10.512, 6.047], [3.381, 4.199, 6.465], [6.819, 3.537, 2.688], [12.367, 12.327, 10.818], [6.06, 1.311, 5.313], [7.537, 11.13, 1.064], [6.805, 13.97, 6.987], [10.769, 3.655, 3.03], [5.099, 6.876, 12.55], [9.565, 9.99, 0.37], [7.586, 7.138, 2.087], [4.177, 13.164, 14.19], [0.705, 3.823, 12.777], [2.198, 6.543, 9.969], [11.499, 1.597, 6.925], [2.059, 7.163, 4.579], [13.813, 0.97, 9.269], [1.016, 7.672, 13.591], [9.145, 13.07, 7.341], [14.329, 13.561, 2.911], [11.586, 2.843, 11.416], [7.946, 4.484, 12.027], [13.506, 1.365, 0.609], [4.977, 12.052, 9.139]], "Se": [[2.009, 8.712, 6.404], [12.447, 5.206, 6.115], [1.767, 0.556, 9.698], [9.175, 10.729, 7.982], [11.338, 0.121, 1.191], [7.702, 1.355, 2.346], [3.773, 8.105, 10.93], [10.665, 12.819, 5.493], [4.361, 7.185, 3.948], [1.962, 0.157, 3.241], [5.65, 11.791, 6.768], [10.395, 5.185, 11.344], [5.451, 0.582, 13.767], [0.353, 6.491, 11.499], [6.622, 10.924, 10.417], [2.678, 12.496, 12.447], [14.089, 10.822, 12.039], [13.539, 12.237, 8.549], [9.196, 7.679, 0.292], [0.636, 7.991, 2.829], [8.434, 13.277, 0.821], [12.172, 8.763, 9.862], [12.432, 9.078, 6.366]], "Te": [[11.296, 10.833, 2.124], [7.4, 4.61, 5.072], [2.572, 11.005, 9.265], [0.659, 11.772, 0.993], [5.503, 7.45, 7.668], [14.263, 11.744, 4.908], [1.275, 4.756, 5.064], [2.099, 1.638, 13.88], [10.273, 7.117, 3.606], [7.274, 10.268, 3.512], [7.476, 3.677, 9.189], [13.318, 14.38, 12.343], [12.614, 3.645, 13.782], [7.907, 4.802, 0.734], [5.962, 0.028, 9.526], [13.638, 3.772, 9.664], [5.526, 10.899, 13.958], [0.617, 7.371, 8.028], [4.734, 7.54, 0.564], [10.148, 10.792, 12.501], [14.03, 1.04, 6.513], [7.486, 7.21, 11.542], [3.14, 4.199, 9.106], [5.488, 13.724, 3.659], [3.634, 1.606, 6.48], [10.346, 0.277, 8.956], [9.11, 1.628, 13.103], [12.833, 7.636, 14.097], [3.606, 10.772, 3.403], [9.135, 7.132, 7.839], [13.315, 2.799, 3.007], [4.46, 4.328, 12.607], [1.207, 5.214, 0.572], [9.807, 1.746, 4.95], [4.219, 3.364, 2.508]]}}, "structure_as_vasp_had_left_it": {"cubic_cell_side_angstrom": 14.575, "positions_angstrom": {"Ge": [[9.779, 4.904, 9.076], [1.374, 0.071, 12.129], [9.81, 1.981, 1.171], [8.114, 13.039, 10.826], [12.226, 0.426, 3.608], [11.021, 7.221, 6.271], [9.682, 9.645, 3.819], [5.178, 5.851, 5.613], [0.086, 10.122, 10.024], [1.027, 10.424, 3.361], [7.519, 13.949, 13.261], [3.733, 12.852, 5.485], [1.533, 13.168, 8.09], [3.103, 13.069, 2.065], [12.35, 9.302, 12.304], [11.755, 3.892, 7.951], [3.78, 5.031, 0.5], [5.768, 5.954, 9.504], [10.503, 10.605, 5.941], [3.397, 4.3, 6.469], [6.795, 3.449, 2.568], [12.426, 12.387, 10.911], [6.131, 1.363, 5.342], [7.485, 11.096, 0.976], [6.89, 14.088, 7.012], [10.769, 3.685, 2.936], [5.02, 6.8, 12.465], [9.485, 9.89, 0.29], [7.445, 7.042, 1.948], [4.144, 13.238, 14.312], [0.651, 3.882, 12.879], [2.104, 6.66, 9.951], [11.622, 1.679, 6.902], [2.062, 7.204, 4.611], [13.911, 0.958, 9.296], [0.991, 7.721, 13.683], [9.241, 13.202, 7.296], [14.426, 13.655, 3.075], [11.62, 2.689, 11.504], [7.828, 4.311, 11.931], [13.546, 1.343, 0.641], [5.221, 12.088, 9.153]], "Se": [[2.314, 8.715, 6.456], [12.492, 5.356, 6.229], [1.837, 0.643, 9.804], [9.266, 10.863, 7.95], [11.385, 0.065, 1.256], [7.74, 1.282, 2.347], [3.819, 8.124, 10.832], [10.604, 12.907, 5.336], [4.306, 7.171, 3.792], [2.021, 0.174, 3.342], [5.809, 11.865, 6.763], [10.307, 4.982, 11.428], [5.463, 0.554, 13.831], [0.341, 6.556, 11.567], [6.829, 10.942, 10.442], [2.556, 12.605, 12.629], [13.988, 11.029, 12.439], [13.826, 12.197, 8.751], [9.197, 7.563, 0.296], [0.564, 8.105, 2.974], [8.459, 13.221, 0.791], [12.493, 8.9, 9.971], [12.415, 9.189, 6.239]], "Te": [[11.211, 10.752, 2.048], [7.325, 4.534, 4.955], [2.832, 11.157, 9.425], [0.684, 11.834, 1.162], [6.041, 7.534, 7.345], [14.398, 11.864, 5.105], [1.238, 4.817, 5.127], [2.069, 1.706, 13.995], [10.064, 7.078, 3.825], [7.164, 10.143, 3.386], [7.449, 3.704, 9.034], [13.353, 14.571, 12.306], [12.602, 3.59, 13.868], [7.817, 4.702, 0.577], [6.092, 0.013, 9.595], [13.646, 3.747, 9.766], [5.447, 10.961, 13.951], [0.6, 7.757, 8.05], [4.712, 7.517, 0.423], [10.057, 10.582, 12.446], [14.15, 1.074, 6.512], [7.455, 7.089, 11.549], [3.04, 4.32, 9.097], [5.56, 13.786, 3.73], [3.708, 1.713, 6.524], [10.512, 0.297, 8.911], [9.115, 1.536, 13.155], [12.869, 7.604, 14.164], [3.637, 10.843, 3.532], [9.659, 7.394, 8.461], [13.327, 2.87, 2.993], [4.241, 4.274, 12.583], [1.157, 5.276, 0.617], [9.878, 1.809, 4.953], [4.182, 3.318, 2.421]]}}, "notes_on_the_results": {"why_null": "Values of youngs_modulus_gpa, bulk_modulus_gpa, shear_modulus_gpa, electronic_dielectric_constant and static_dielectric_constant that aren't known to be sound are left out."}, "run_times": ["melt and quench on a learned NEP in LAMMPS, and an anneal on PET-MAD-S 1.6, 6 runs (100 atoms): 845 to 1,265 s each on 4 vCPUs (AMD EPYC).", "r²SCAN+rVV10 relaxation in our DFT code, 6 runs (100 atoms): 79 to 498 s each on 8 vCPUs (AMD EPYC, Intel Xeon).", "r²SCAN optical spectrum and HSE06 levels in our DFT code, 6 runs (100 atoms): 121 to 219 s each on 16 vCPUs (AMD EPYC)."]}